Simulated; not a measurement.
{"formula": "Ti2BrCl3", "space_group": "Pmn2_1", "property": "one free layer's structure and bands, and the energy to peel it off the crystal", "method": {"name": "r²SCAN+U+rVV10 (U = 1.4 eV on Ti), with HSE06 for the gap that is marked so", "program": "dft", "known_error": "Layers with moments or a Hubbard U are all but untested against measurement, and in our tests of r²SCAN+rVV10 on others its exfoliation energies lay within the wide scatter of measurements for three crystals and 35% under the one measurement for a fourth, the gaps of 11 monolayers were on average a fifth narrower than tunnelling spectra give on a substrate (which itself narrows them), and the ionisation energies of three dichalcogenides were within 0.15 eV of the usual values on a substrate, so that with the narrow gaps their affinities came out 0.4 to 0.6 eV too large, while wide-gap BN's ionisation energy was 1.5 eV too small. Those tests were all without HSE06."}, "notes": ["X lies along the layer's a, and Y along its b.", "The layer is polar, so its ionisation energies and affinities are for its lower face and then its upper one, by the heights in its structure.", "The layer's gap and levels depend on the Hubbard U, and on the program: in our tests on three such layers, two programs' gaps differed by 0.03 to 0.5 eV.", "The layer's values leave out spin–orbit coupling.", "The free layer keeps the order of spins that it has within the crystal, and no other was tried.", "The shortest contact between the crystal's layers is Br–Cl.", "The layer was relaxed with about 14 Å of vacuum between its images, keeping its symmetry, and wasn't tested for distortions or unstable vibrations. Its cell is converged to about 0.3% by its stress, with any steps made between relaxations in fixed cells.", "The space group and the ground state are the bulk crystal's, as are the sizes of the errors in the later notes, though their warnings about the method hold for the layer too.", "The remaining notes are on the crystal's structure and ground state.", "In our tests on five chlorides and bromides, the gap in r²SCAN with a U was up to 1.5 eV too narrow.", "r²SCAN+U+rVV10 can choose the wrong magnetic order, or give one to a crystal that really has none."], "caution": "Some of these results are doubtful; see the notes after them.", "structure": {"free_layer": {"layer_group_in_its_standard_setting": "pm11", "cell": {"a": 3.768, "b": 6.473, "gamma": 90.0}, "columns": ["element", "x", "y", "height_Å", "moment_within_its_sphere_μB"], "atoms": [["Ti", 0.0, 0.0816, 0.098, 1.55], ["Ti", 0.5, 0.5856, 0.111, -1.55], ["Br", 0.0, 0.4198, -1.492, 0.0], ["Cl", 0.5, 0.9184, -1.273, 0.0], ["Cl", 0.5, 0.2482, 1.467, 0.0], ["Cl", 0.0, 0.7473, 1.492, 0.0]], "relaxed_in": "r²SCAN+U+rVV10 (U = 1.4 eV on Ti)"}, "bulk_crystal": {"cell": {"a": 3.768, "b": 6.473, "c": 11.919}, "sites": [["Ti", "2a", 0, -0.0852, -0.0009], ["Ti", "2a", 0, 0.5805, 0.5], ["Br", "2a", 0, 0.2531, 0.8666], ["Cl", "2a", 0, 0.2478, 0.3832], ["Cl", "2a", 0, 0.5802, 0.1153], ["Cl", "2a", 0, 0.9176, 0.6138]], "relaxed_in": "r²SCAN+U+rVV10 (U = 1.4 eV on Ti)", "starting_structure": "a calculated one from the Open Quantum Materials Database"}}, "values": {"exfoliation_energy_meV_per_Å2": 12.2, "exfoliation_energy_meV_per_atom": 50, "layer_band_gap_eV": 2.11, "layer_gap_is_direct": false, "layer_least_direct_gap_within_one_spin_eV": 2.3, "layer_valence_top_at": "X", "layer_conduction_bottom_at": "Γ", "layer_band_gap_hse06_eV": 2.64, "layer_ionisation_energy_eV": [5.25, 5.23], "layer_electron_affinity_eV": [3.15, 3.13], "layer_step_in_vacuum_level_eV": 0.02, "layer_magnetic_order": "ferrimagnetic", "layer_net_moment_μB_per_formula_unit": 0.0, "layer_thickness_between_outermost_nuclei_Å": 2.98, "layer_strain_when_freed_percent": 0.0, "layer_spacing_in_the_crystal_Å": 5.96, "shortest_contact_between_layers_Å": 3.7}, "ground_state": {"method": "r²SCAN+U+rVV10", "program": "dft", "energy_above_hull_meV_per_atom": 4, "magnetic_order": "ferrimagnetic"}, "notes_on_the_results": {"notes": ["Where the edges lie is less sure than the gap, since other valleys may come close.", "In HSE06, by the DFT code, at the same positions and without spin–orbit coupling or a dipole correction, the layer's gap is 2.64 eV. The crystal's gap in HSE06 is 2.59 eV.", "Another pattern of opposed spins may be lower in the crystal.", "Its electrons with a Hubbard U keep the orbitals that they fill in the crystal.", "The remaining notes are on the crystal's structure and ground state.", "The crystal's relaxation moved far from the starting structure.", "Its opposed Ti moments are equal, as in an antiferromagnet, and it counts as ferrimagnetic only because no symmetry relates their sites."]}, "run_times": {"this_property": ["r²SCAN+U+rVV10 single point, 3 runs (spin-polarised): from 26 s (6 atoms, 24 k-points, cell with vacuum) to 31 s (12 atoms, 72 k-points) on 4 vCPUs (AMD EPYC), summing to 83 s.", "r²SCAN+U+rVV10 single point, 6 runs (12 atoms, 72 k-points, spin-polarised): 10 to 19 s each on 16 vCPUs (AMD EPYC), summing to 83 s.", "r²SCAN+U+rVV10 relaxation in a fixed cell, 3 runs (6 atoms, 24 k-points, spin-polarised, cell with vacuum, 4 steps): 8 to 14 s each on 16 vCPUs (AMD EPYC), summing to 33 s.", "r²SCAN+U+rVV10 single point with band energies, 2 runs (6 atoms, 24 k-points, spin-polarised, cell with vacuum): 17 s (bands at 36 k-points) and 21 s (bands at 68 k-points) on 16 vCPUs (AMD EPYC).", "HSE06 single point with band energies, 2 runs (spin-polarised): 31 s (6 atoms, 18 k-points, bands at 7 k-points, cell with vacuum) and 44 s (12 atoms, 30 k-points, bands at 4 k-points) on 16 vCPUs (AMD EPYC).", "Together these used 67 vCPU-minutes."]}}